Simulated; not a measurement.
{"material": "amorphous Mg₀.₉Zr₀.₁O₁.₁ on 4H-SiC", "family": "amorphous insulators on GaN and silicon carbide", "design": {"channel": "4H-SiC", "host": "Mg", "guest": "Zr", "share": 0.1, "nitrogen": 0}, "what": "one cell of amorphous Mg₀.₉Zr₀.₁O₁.₁", "formula": "Mg54Zr6O66", "method": "Quenched from the melt with the learned potential PET-MAD, which also gave the vibrations, and relaxed with its cell in r²SCAN (our DFT code). The gap with vibrations is from one snapshot, so its difference from the gap at rest is noisy. A gap is at Γ. It passes over one filled level for every 20 anions, and up to as many empty ones that are spread over fewer than ten atoms. The optical permittivity is from r²SCAN in VASP.", "check_against_measurements": {"summary": "Barriers for holes were compared with 18 photoemission values from three groups, mostly of simple oxides on GaN. A change of insulator within one group's values was 0.63 eV off, against 1.03 eV for predicting no change, but among the metal oxides alone it was hardly better than predicting no change. Barriers for electrons failed the same check (1.6 eV off, no better than no change), and oxynitrides, the interface's own dipole and the other properties are unchecked.", "properties": {"barrier for holes": {"bar": "missed, with an error in a change of 0.63 eV, where 0.5 was allowed and predicting no change gives 1.03", "least_change_taken_as_resolved": "0.65 eV"}}, "failed": {"barrier for electrons": "an error in a change of 1.63 eV, against a bar of 0.50 and 1.60 for predicting no change"}}, "known_limit": "Against 12 measured cases on GaN and SiC, ten of this method's conduction edges were within about 0.8 eV, as often high as low. MgO's was about 3 eV too low, and that of an oxide of Al and Ti 1.5 eV too high. So a change in the barrier for electrons between insulators was no better than predicting none.", "caveats": ["By our own rule, a cell is partly crystallised if its cations' strongest Bragg peak is over half a perfect crystal's. Glassy ones have 0.15 to 0.4 of it, and some lie between.", "The hybrid's gaps of these glasses can miss those of real films by about 2 eV either way. Silica's is 9.9 eV against a measured 8.9 (Afanas'ev and Stesmans, 2000), and MgO's barriers on GaN are 2.3 eV for holes and 0.1 for electrons, against a measured 1.2 and 2.8 (Supardan and colleagues, 2019)."], "quench_ps": 14.1, "partly_crystallised": false, "density_g_cm3": 3.239, "optical_permittivity_zz": 3.053, "gap_ev": {"r2scan": 3.688, "hse06": 4.649, "dielectric_dependent_pbe0": 6.102, "dielectric_dependent_pbe0_with_vibrations": 5.76}, "cations": {"Mg": {"anions_around": 4.667, "median_bond_angstrom": 2.026}, "Zr": {"anions_around": 5.833, "median_bond_angstrom": 2.109}}, "largest_force_left_ev_angstrom": 0.071, "structure_from_learned_potential": {"lattice_angstrom": [[11.429, 0.0, 0.0], [0.0, 11.429, 0.0], [0.0, 0.0, 11.429]], "sites_fractional": [["Mg", 0.847, 0.4388, 0.8633], ["O", 0.396, 0.7654, 0.4719], ["O", 0.1262, 0.6875, 0.9281], ["O", 0.2249, 0.8944, 0.6342], ["O", 0.2243, 0.4256, 0.8207], ["O", 0.954, 0.3436, 0.9756], ["O", 0.0342, 0.7661, 0.2008], ["Mg", 0.1544, 0.6268, 0.2044], ["O", 0.4837, 0.4037, 0.7602], ["Mg", 0.5249, 0.2693, 0.2937], ["O", 0.4562, 0.4274, 0.2839], ["O", 0.7022, 0.3788, 0.9482], ["O", 0.2616, 0.6074, 0.3387], ["O", 0.3468, 0.1143, 0.7352], ["Mg", 0.4623, 0.6692, 0.0364], ["O", 0.2159, 0.928, 0.8545], ["Mg", 0.5157, 0.6446, 0.5133], ["Mg", 0.1789, 0.0404, 0.9911], ["Mg", 0.2719, 0.7762, 0.9773], ["Mg", 0.1417, 0.5069, 0.6926], ["O", 0.0276, 0.0089, 0.3216], ["Mg", 0.8379, 0.2674, 0.3586], ["Mg", 0.7806, 0.5601, 0.4389], ["Mg", 0.465, 0.0132, 0.3561], ["Mg", 0.3602, 0.9499, 0.1265], ["Mg", 0.8704, 0.155, 0.713], ["Mg", 0.5866, 0.5558, 0.2391], ["Mg", 0.4831, 0.8584, 0.5935], ["O", 0.1381, 0.8169, 0.4169], ["Mg", 0.3602, 0.4795, 0.1477], ["Mg", 0.1824, 0.768, 0.7471], ["Mg", 0.6795, 0.1027, 0.2036], ["Mg", 0.3267, 0.4596, 0.3988], ["O", 0.9756, 0.2809, 0.2544], ["Mg", 0.0474, 0.8294, 0.0337], ["Mg", 0.6304, 0.3098, 0.7972], ["Mg", 0.7194, 0.6518, 0.7163], ["O", 0.8637, 0.4152, 0.4299], ["O", 0.7656, 0.8206, 0.7329], ["O", 0.0003, 0.0303, 0.6962], ["Mg", 0.2576, 0.2546, 0.0392], ["O", 0.3009, 0.6429, 0.104], ["Mg", 0.678, 0.0285, 0.8305], ["O", 0.5816, 0.9586, 0.232], ["Mg", 0.5587, 0.3647, 0.0369], ["O", 0.4314, 0.8555, 0.9984], ["Mg", 0.2427, 0.6826, 0.4959], ["O", 0.8122, 0.5579, 0.6081], ["O", 0.2047, 0.8887, 0.089], ["O", 0.5372, 0.2242, 0.5741], ["Mg", 0.2351, 0.5475, 0.9492], ["Mg", 0.4936, 0.1589, 0.9995], ["O", 0.8221, 0.1212, 0.8729], ["Mg", 0.1553, 0.289, 0.5505], ["Mg", 0.3668, 0.1654, 0.5281], ["O", 0.0214, 0.5241, 0.2213], ["O", 0.0352, 0.2761, 0.6767], ["O", 0.8105, 0.8307, 0.2688], ["Zr", 0.342, 0.2901, 0.8004], ["Mg", 0.2346, 0.2075, 0.3105], ["O", 0.8963, 0.9184, 0.5134], ["Zr", 0.6512, 0.8013, 0.3217], ["Mg", 0.036, 0.4355, 0.3672], ["Mg", 0.0378, 0.3917, 0.1192], ["O", 0.3947, 0.1728, 0.3501], ["O", 0.4187, 0.5139, 0.5325], ["O", 0.7871, 0.3267, 0.7241], ["Zr", 0.9987, 0.1168, 0.1865], ["Mg", 0.3868, 0.9828, 0.8672], ["Mg", 0.5183, 0.0837, 0.6792], ["Mg", 0.813, 0.2429, 0.994], ["O", 0.5243, 0.5184, 0.0796], ["O", 0.8285, 0.1254, 0.1261], ["O", 0.3518, 0.0776, 0.0157], ["Zr", 0.9064, 0.389, 0.6083], ["Mg", 0.9737, 0.6533, 0.8483], ["O", 0.19, 0.348, 0.3907], ["O", 0.5077, 0.9227, 0.757], ["Mg", 0.6927, 0.567, 0.0126], ["O", 0.1708, 0.1637, 0.158], ["Mg", 0.9333, 0.8746, 0.7422], ["O", 0.4272, 0.0056, 0.5241], ["O", 0.7475, 0.5835, 0.1767], ["Mg", 0.16, 0.8897, 0.2523], ["Zr", 0.1796, 0.0397, 0.71], ["O", 0.5453, 0.6805, 0.6805], ["O", 0.7044, 0.0641, 0.6568], ["Mg", 0.9962, 0.066, 0.5133], ["O", 0.9121, 0.6688, 0.4113], ["Mg", 0.4703, 0.3732, 0.5945], ["O", 0.3093, 0.3098, 0.6169], ["O", 0.185, 0.1964, 0.8858], ["Mg", 0.5884, 0.8587, 0.0717], ["O", 0.0184, 0.0129, 0.0453], ["O", 0.6801, 0.1971, 0.3517], ["Mg", 0.2751, 0.921, 0.4744], ["Zr", 0.9602, 0.8341, 0.3771], ["O", 0.614, 0.7165, 0.9626], ["O", 0.5576, 0.1569, 0.8421], ["O", 0.3284, 0.9182, 0.2938], ["O", 0.0572, 0.4865, 0.5423], ["O", 0.6341, 0.629, 0.3931], ["O", 0.8739, 0.199, 0.5219], ["O", 0.2096, 0.4181, 0.0811], ["Mg", 0.3999, 0.5724, 0.7204], ["Mg", 0.7434, 0.9121, 0.5915], ["O", 0.4071, 0.3091, 0.9731], ["Mg", 0.5088, 0.7669, 0.8321], ["Mg", 0.3722, 0.7388, 0.2979], ["O", 0.2454, 0.6343, 0.6597], ["Mg", 0.9649, 0.6375, 0.575], ["O", 0.8032, 0.6081, 0.8767], ["O", 0.018, 0.734, 0.7007], ["O", 0.5775, 0.2213, 0.131], ["Mg", 0.8605, 0.9994, 0.9863], ["O", 0.1778, 0.1114, 0.5242], ["O", 0.5238, 0.7317, 0.2081], ["Mg", 0.7612, 0.7867, 0.907], ["O", 0.9879, 0.4841, 0.7721], ["Mg", 0.0705, 0.3255, 0.8446], ["Mg", 0.8992, 0.6436, 0.2207], ["O", 0.6256, 0.8612, 0.4817], ["O", 0.6999, 0.94, 0.9779], ["Mg", 0.6925, 0.1738, 0.5244], ["O", 0.9231, 0.8362, 0.9172], ["O", 0.3722, 0.6585, 0.8755]]}, "structure_after_r2scan": {"lattice_angstrom": [[11.404, -0.043, 0.01], [-0.043, 11.551, -0.023], [0.01, -0.023, 11.346]], "sites_fractional": [["Mg", 0.8454, 0.4412, 0.8668], ["O", 0.3953, 0.7609, 0.4676], ["O", 0.1275, 0.6886, 0.927], ["O", 0.2223, 0.8874, 0.6271], ["O", 0.2248, 0.4287, 0.8201], ["O", 0.9523, 0.3468, 0.9785], ["O", 0.032, 0.7663, 0.1961], ["Mg", 0.15, 0.6304, 0.2078], ["O", 0.4831, 0.4014, 0.7623], ["Mg", 0.5253, 0.268, 0.2966], ["O", 0.4595, 0.4251, 0.2889], ["O", 0.6986, 0.3812, 0.9519], ["O", 0.2682, 0.5933, 0.3337], ["O", 0.3446, 0.1137, 0.7348], ["Mg", 0.462, 0.6726, 0.0382], ["O", 0.2168, 0.9282, 0.8513], ["Mg", 0.513, 0.641, 0.5119], ["Mg", 0.1813, 0.0458, 0.99], ["Mg", 0.2721, 0.779, 0.9775], ["Mg", 0.1401, 0.5086, 0.6931], ["O", 0.0303, 0.0066, 0.3196], ["Mg", 0.8381, 0.2662, 0.3592], ["Mg", 0.7805, 0.5599, 0.4374], ["Mg", 0.4656, 0.0142, 0.3559], ["Mg", 0.3622, 0.951, 0.1247], ["Mg", 0.8766, 0.157, 0.7122], ["Mg", 0.5876, 0.5572, 0.2404], ["Mg", 0.4844, 0.856, 0.5922], ["O", 0.1416, 0.8055, 0.4072], ["Mg", 0.3529, 0.4958, 0.1675], ["Mg", 0.1825, 0.7647, 0.7449], ["Mg", 0.6787, 0.1042, 0.2035], ["Mg", 0.3271, 0.4491, 0.4058], ["O", 0.9764, 0.2808, 0.2552], ["Mg", 0.0486, 0.8332, 0.0308], ["Mg", 0.6287, 0.3096, 0.8013], ["Mg", 0.7182, 0.653, 0.7152], ["O", 0.8602, 0.4136, 0.4314], ["O", 0.7675, 0.8185, 0.7295], ["O", 0.0034, 0.0292, 0.6947], ["Mg", 0.2583, 0.2638, 0.0452], ["O", 0.3008, 0.6576, 0.1131], ["Mg", 0.6823, 0.0332, 0.8309], ["O", 0.5819, 0.9597, 0.2306], ["Mg", 0.5524, 0.3687, 0.0435], ["O", 0.4328, 0.8562, 0.9966], ["Mg", 0.2438, 0.6735, 0.4915], ["O", 0.8108, 0.5589, 0.6082], ["O", 0.2049, 0.8938, 0.0861], ["O", 0.5372, 0.2206, 0.5735], ["Mg", 0.238, 0.5501, 0.9495], ["Mg", 0.4941, 0.1613, 0.999], ["O", 0.8257, 0.1258, 0.8733], ["Mg", 0.153, 0.2849, 0.5532], ["Mg", 0.3664, 0.1611, 0.5296], ["O", 0.0197, 0.5247, 0.2235], ["O", 0.0318, 0.28, 0.6789], ["O", 0.8098, 0.827, 0.2667], ["Zr", 0.3368, 0.2899, 0.8016], ["Mg", 0.2304, 0.1999, 0.3193], ["O", 0.8982, 0.9154, 0.511], ["Zr", 0.6495, 0.8035, 0.3221], ["Mg", 0.0353, 0.4331, 0.3679], ["Mg", 0.0381, 0.3926, 0.1222], ["O", 0.3938, 0.1708, 0.3507], ["O", 0.4197, 0.5093, 0.537], ["O", 0.7846, 0.3291, 0.7245], ["Zr", 0.9998, 0.1178, 0.1867], ["Mg", 0.3883, 0.9837, 0.867], ["Mg", 0.5189, 0.0814, 0.6793], ["Mg", 0.8117, 0.2452, 0.997], ["O", 0.5171, 0.5223, 0.0829], ["O", 0.829, 0.1261, 0.1273], ["O", 0.3545, 0.0767, 0.0149], ["Zr", 0.904, 0.3922, 0.6104], ["Mg", 0.9733, 0.6546, 0.8479], ["O", 0.1871, 0.3438, 0.3932], ["O", 0.5054, 0.9214, 0.7551], ["Mg", 0.689, 0.5681, 0.011], ["O", 0.1715, 0.1682, 0.16], ["Mg", 0.9355, 0.8735, 0.7388], ["O", 0.425, 0.0018, 0.5238], ["O", 0.747, 0.5786, 0.1744], ["Mg", 0.1603, 0.8912, 0.249], ["Zr", 0.1826, 0.0313, 0.7024], ["O", 0.544, 0.6812, 0.6796], ["O", 0.7061, 0.0624, 0.6566], ["Mg", 0.9946, 0.0634, 0.5102], ["O", 0.9122, 0.6681, 0.4089], ["Mg", 0.4721, 0.3687, 0.5965], ["O", 0.3091, 0.3063, 0.6161], ["O", 0.1859, 0.2052, 0.8918], ["Mg", 0.5904, 0.861, 0.0699], ["O", 0.0201, 0.0166, 0.0445], ["O", 0.6799, 0.1958, 0.3529], ["Mg", 0.2809, 0.9073, 0.4686], ["Zr", 0.9609, 0.8311, 0.373], ["O", 0.6147, 0.7181, 0.9622], ["O", 0.5606, 0.1545, 0.8425], ["O", 0.33, 0.9166, 0.2923], ["O", 0.0557, 0.4895, 0.5417], ["O", 0.6355, 0.6324, 0.394], ["O", 0.8753, 0.196, 0.5209], ["O", 0.2119, 0.4272, 0.084], ["Mg", 0.4002, 0.5693, 0.7211], ["Mg", 0.7449, 0.9126, 0.5906], ["O", 0.4078, 0.3068, 0.9714], ["Mg", 0.5075, 0.7681, 0.8322], ["Mg", 0.3692, 0.7367, 0.2891], ["O", 0.2466, 0.6327, 0.6584], ["Mg", 0.9637, 0.6379, 0.5734], ["O", 0.8027, 0.6094, 0.8772], ["O", 0.0182, 0.733, 0.6994], ["O", 0.5779, 0.2232, 0.132], ["Mg", 0.8626, 0.0025, 0.9848], ["O", 0.1765, 0.1119, 0.5209], ["O", 0.5255, 0.7326, 0.2075], ["Mg", 0.7624, 0.7888, 0.9052], ["O", 0.9866, 0.4863, 0.7741], ["Mg", 0.0693, 0.3292, 0.847], ["Mg", 0.8969, 0.6419, 0.2181], ["O", 0.6247, 0.8658, 0.481], ["O", 0.7024, 0.9407, 0.9748], ["Mg", 0.6939, 0.172, 0.5258], ["O", 0.9245, 0.8385, 0.915], ["O", 0.3721, 0.6578, 0.8777]]}, "run_times": ["r²SCAN and HSE06 on the channel's crystal in our DFT code (8 atoms): 8 s on 16 vCPUs (Intel Xeon).", "melt, quench and vibrations of the glass with PET-MAD, 6 runs (126 atoms): 2,578 to 4,205 s each on 4 vCPUs (AMD EPYC).", "r²SCAN relaxation of the glass in our DFT code, 6 runs (126 atoms): 123 to 286 s each on 16 vCPUs (AMD EPYC, Intel Xeon).", "levels of the glass in our DFT code, once with HSE06 and twice with dielectric-dependent PBE0, 6 runs (126 atoms): 261 to 493 s each on 16 vCPUs (AMD EPYC, Intel Xeon).", "melt and quench of the insulator on the channel with PET-MAD, 10 runs (298 atoms): 1,507 to 1,904 s each on 16 vCPUs (AMD EPYC).", "r²SCAN relaxation of the stack in our DFT code, 10 runs (394 atoms): 179 to 735 s each on 16 vCPUs (AMD EPYC, Intel Xeon)."]}